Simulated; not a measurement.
{"formula": "Mg6MnN5", "space_group": "P6_3/mcm", "property": "electric field gradients and quadrupole couplings", "method": {"name": "r²SCAN", "program": "dft", "known_error": "In our tests on 74 crystals, none a known magnet or with a U, 83 quadrupole couplings lay typically 10% from the measured ones, but small ones can be far off, and in four salts with nearly degenerate d orbitals Fe's Mössbauer splittings were mostly 1.6 to 3 times too large."}, "notes": ["The gradients are for atoms at rest. Vzz is the tensor's principal value of largest size. A coupling is the size of eQVzz/h, for the isotope's tabulated quadrupole moment Q (Stone, IAEA, INDC(NDS)-0833, 2021). A site's number counts its element's sites in the structure's order.", "The gradients are those of the magnetic state, whose order, uneven filling of the orbitals or slight distortion can give a site a gradient or an asymmetry that the structure's symmetry forbids. Where it makes a site's atoms differ, the largest is given. An NQR line leaves out the hyperfine field of that order, which would split it.", "The remaining notes are on the crystal's structure and ground state.", "r²SCAN can choose the wrong magnetic order, or give one to a crystal that really has none."], "caution": "The crystal's structure or ground state is in some doubt; see the notes after the results.", "values": {"sites": {"Mg": {"Vzz_1e21_V_per_m2": 1.59, "asymmetry": 0.49, "isotope": "25Mg", "quadrupole_coupling_size_MHz": 7.63, "highest_NQR_line_MHz": 2.19}, "Mn": {"Vzz_1e21_V_per_m2": -0.81, "asymmetry": 0.0, "Vzz_axis": "along c", "isotope": "55Mn", "quadrupole_coupling_size_MHz": 6.49, "highest_NQR_line_MHz": 1.95}, "N1": {"Vzz_1e21_V_per_m2": -0.147, "asymmetry": 0.0, "isotope": "14N", "quadrupole_coupling_size_MHz": 0.072, "highest_NQR_line_MHz": 0.054}, "N2": {"Vzz_1e21_V_per_m2": 1.97, "asymmetry": 0.52, "isotope": "14N", "quadrupole_coupling_size_MHz": 0.974, "highest_NQR_line_MHz": 0.856}}}, "structure": {"cell": {"a": 5.569, "c": 10.917}, "sites": [["Mg", "12k", 0.407, 0, 0.1157], ["Mn", "2a", 0, 0, 0.25], ["N", "4d", "1/3", "2/3", 0], ["N", "6g", 0.6878, 0, 0.25]], "relaxed_in": "r²SCAN", "starting_structure": "a guess, made by putting other elements into another crystal's structure, and relaxing or resizing it with learned potentials"}, "ground_state": {"method": "r²SCAN", "program": "dft", "energy_above_hull_meV_per_atom": 100, "magnetic_order": "antiferromagnetic"}, "notes_on_the_results": {"notes": ["By Löwdin's projections, Mn's d orbitals hold 5.71 electrons, and dxy + dx²−y² − (dxz + dyz)/2 − dz² is −0.88, with z along the axis of Vzz. These counts move charge from anions to cations, so they compare only between sites with like neighbours, and to about 0.03 electron. A positive imbalance makes Vzz more positive, but uneven p orbitals, which aren't counted, often outweigh it.", "The remaining notes are on the crystal's structure and ground state.", "Without a U, the gap in r²SCAN of a compound with moments on an open d shell can be several times too narrow."]}, "run_times": {"this_property": ["r²SCAN single point with electric field gradients (24 atoms, 196 k-points, spin-polarised): 21 s on 16 vCPUs (AMD EPYC).", "r²SCAN single point (24 atoms, 196 k-points, spin-polarised): 26 s on 16 vCPUs (AMD EPYC).", "Together these used 13 vCPU-minutes."]}}